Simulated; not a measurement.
{"formula": "Ni8GeSi7", "space_group": "P-1", "property": "relaxed structure and formation energy", "method": {"name": "r²SCAN", "program": "dft", "known_error": "On alloys and other crystals with few anions or none in our tests, it missed measured formation enthalpies by 0.05 eV per atom and volumes by 1.5% on average. Its competing phases and elements may have used one too. Put on one zero, their energies agreed within 0.13 meV per atom in nine of ten, but about one magnetic run in fifty ended in another state."}, "notes": ["A learned potential took the relaxation's first steps, and DFT finished it. No distortion of lower symmetry was looked for, except any that an order of spins or orbitals brings, so the crystal may be unstable against one.", "The hull is built from a list of measured and predicted phases of these elements, in the same method. Most of those were relaxed by a learned potential and then loosely by DFT, which in a few left the potential's cell as it was.", "In our tests the cohesive energies of 22 transition metals missed by 0.4 eV per atom on average, and a compound carries its elements' errors in proportion.", "The states at the Fermi level are averaged over about 0.1 eV.", "A label such as Ni1 counts that element's sites, in the structure's order.", "The formation energy is relative to ferromagnetic fcc Ni, diamond Ge and diamond Si.", "Our list of phases has no other structure of this formula, so none was compared."], "values": {"formation_energy_eV_per_atom": -0.444, "energy_above_hull_meV_per_atom": 12, "cohesive_energy_eV_per_atom": 5.06, "band_gap_eV": 0.0, "states_at_fermi_level_per_eV_per_atom": 0.26, "unenhanced_sommerfeld_coefficient_mJ_per_K2_per_mol_of_atoms": 0.62, "density_g_per_cm3": 6.35, "volume_Å3_per_atom": 12.07, "magnetic_order": "none", "dimensions_of_bonding": 3, "is_polar": false, "nearest_neighbours_Å": {"Ni–Si": 2.25, "Ni–Ge": 2.32}, "neighbours": {"Ni1": "4 Si at 2.27 to 2.39 Å, 2 Ge at 2.32 and 2.42 Å and 4 Ni at 2.67 to 2.83 Å", "Ni2, Ni3, Ni5 and Ni6": "5 Si at 2.25 to 2.42 Å, 1 Ge at 2.36 to 2.43 Å and 4 Ni at 2.62 to 2.74 Å", "Ni4, Ni7 and Ni8": "6 Si at 2.26 to 2.41 Å and 4 Ni at 2.62 to 2.71 Å", "Ge": "6 Ni at 2.32 to 2.43 Å and 2 Si at 2.69 and 2.70 Å", "Si1, Si2, Si4, Si5 and Si6": "6 Ni at 2.25 to 2.42 Å and 2 Si at 2.64 to 2.67 Å", "Si3 and Si7": "6 Ni at 2.26 to 2.40 Å, 1 Si at 2.67 to 2.68 Å and 1 Ge at 2.69 to 2.70 Å"}, "shortest_distances_of_other_pairs_Å": {"Ge–Ge": 3.81}, "lowest_mixture_of_other_formulas": [{"formula": "NiSi", "space_group": "Pnma", "share_of_atoms": 0.75, "formation_energy_eV_per_atom": -0.475, "structure_is_from": "the Materials Project"}, {"formula": "Ni2Si", "space_group": "Pnma", "share_of_atoms": 0.188, "formation_energy_eV_per_atom": -0.529, "structure_is_from": "the Materials Project"}, {"formula": "Ge", "share_of_atoms": 0.062}], "energy_above_that_mixture_meV_per_atom": 12}, "structure": {"cell": {"a": 7.595, "b": 7.601, "c": 8.454, "alpha": 114.23, "beta": 114.23, "gamma": 94.96}, "sites": [["Ni", "2i", 0.0291, 0.3311, 0.3689], ["Ni", "2i", 0.0925, 0.2785, 0.8823], ["Ni", "2i", 0.164, 0.9787, 0.6308], ["Ni", "2i", 0.2211, 0.9097, 0.1235], ["Ni", "2i", 0.2841, 0.593, 0.8788], ["Ni", "2i", 0.343, 0.5288, 0.375], ["Ni", "2i", 0.4124, 0.2215, 0.1267], ["Ni", "2i", 0.4712, 0.161, 0.625], ["Ge", "2i", 0.0529, 0.6401, 0.3746], ["Si", "2i", 0.1126, 0.1919, 0.1249], ["Si", "2i", 0.1389, 0.0536, 0.3737], ["Si", "2i", 0.1954, 0.611, 0.1238], ["Si", "2i", 0.3077, 0.8912, 0.8758], ["Si", "2i", 0.3594, 0.4432, 0.6238], ["Si", "2i", 0.3886, 0.3074, 0.8754], ["Si", "2i", 0.447, 0.8625, 0.6262]], "relaxed_in": "r²SCAN", "before_relaxation": {"source": "an ordered model of a disordered alloy, made by putting other elements into a structure from the Materials Project or the Crystallography Open Database and relaxing it with the learned potential PET-OMat", "space_group": "P-1", "cell": {"a": 7.776, "b": 7.794, "c": 8.4, "alpha": 115.51, "beta": 115.46, "gamma": 94.1}, "sites": [["Ni", "2i", 0.0269, 0.3305, 0.3669], ["Ni", "2i", 0.0938, 0.2795, 0.8859], ["Ni", "2i", 0.1648, 0.9817, 0.6331], ["Ni", "2i", 0.2201, 0.9089, 0.1218], ["Ni", "2i", 0.2855, 0.5947, 0.8797], ["Ni", "2i", 0.3443, 0.53, 0.3752], ["Ni", "2i", 0.4127, 0.2222, 0.1278], ["Ni", "2i", 0.4708, 0.1613, 0.6257], ["Ge", "2i", 0.0553, 0.6374, 0.3745], ["Si", "2i", 0.1174, 0.1888, 0.1265], ["Si", "2i", 0.1344, 0.0559, 0.373], ["Si", "2i", 0.1918, 0.6156, 0.1236], ["Si", "2i", 0.3122, 0.8879, 0.8758], ["Si", "2i", 0.3613, 0.4394, 0.6223], ["Si", "2i", 0.3841, 0.3124, 0.8762], ["Si", "2i", 0.4441, 0.8676, 0.6263]]}}, "notes_on_the_results": {"notes": ["No lower state came from starting with parallel spins."]}, "run_times": {"relaxation_and_ground_state": ["The learned potential PET-OMat, first guess at the structure, which DFT may not use (32 atoms): 14 s on 4 vCPUs (Intel Xeon).", "r²SCAN single point, 2 runs (32 atoms, spin-polarised): 95 s (3×3×3 k-mesh) and 2.4 min (100 k-points, light settings) on 4 vCPUs (Intel Xeon).", "r²SCAN single point, 3 runs (32 atoms): from 21 s (100 k-points, light settings) to 50 s (294 k-points) on 16 vCPUs, summing to 1.8 min.", "r²SCAN relaxation, 2 runs (32 atoms): 1.9 min (5×5×5 k-mesh, 8 steps) and 2.7 min (294 k-points, 5 steps) on 16 vCPUs (Intel Xeon).", "r²SCAN single point with band energies (32 atoms, 150 k-points, bands at 373 k-points): 2.0 min on 16 vCPUs (AMD EPYC).", "Together these used 2.5 vCPU-hours."]}}